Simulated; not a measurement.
{"material": "amorphous B₄₇N₃₀H₂₃ at 2.021 g/cm³", "family": "covalent amorphous films", "design": {"base": "B", "second": "H", "second_percent": 23, "third": "N", "third_percent": 30, "fourth": null, "fourth_percent": 0, "packing": 71}, "nominal_atomic_percent": {"B": 47.0, "H": 23.0, "N": 30.0}, "method": "One cell of this glass, which learned potentials quenched from the melt and DFT then relaxed. One cell's values scatter about the glass's. Springs hindered gas molecules from forming while it was hot, and where there is Si they also hinder any O from bonding to C or H. The density is an input. So fast a quench leaves far more dangling bonds than a real film has, and the composition may really crystallise or unmix. VASP then calculated the cells in r²SCAN+rVV10 at one k-point, without spin. A cell counts as relaxed if no force is over 0.15 eV/Å. A learned potential proposes how the ions follow a strain or a field, and directions in which it slides are pinned. That can leave one cell's modulus a fifth too high. The moduli are Voigt's averages, an upper bound. Neighbours are counted within 0.4 Å of the sum of their covalent radii but not across four-membered rings, and their means are over the atoms other than hydrogen. The mean bond length averages each kind of bond's median, and leaves out bonds to hydrogen. The formation energy is from the elements' crystals and molecules, whose runs had their own cutoff and k-meshes, with no correction. The electrons' responses are plain r²SCAN's. The spectrum is of independent electrons on a finer mesh, with the empty bands raised by HSE06's shift. The index is at 633 nm, from ε∞ in a finite field, with that spectrum's dispersion. A defect's absorption can pull a cell's index below √ε∞.", "check_against_measurements": {"summary": "Against measurements on deposited films, at their measured densities, this method's mean error, and its root-mean-square error in a change, were: Young's modulus 15% high and 31% (9 cases, and 4 with no value); index 31% high and 76% (10 cases, and 7 with no value); dielectric constant κ 4% low and 23% (13 cases, and 1 with no value). Over amorphous materials of all sorts, they were 1% high and 2% for 50 bond lengths, and 1% high and 13% for 53 coordination numbers. The index did no better than predicting no change. No formation energy or thermal conductivity was compared.", "properties": {"Young's modulus": {"bar": "missed, with an error in a change of 31%, against a bar of 22% and 143% for predicting no change", "least_change_taken_as_resolved": "37%"}, "dielectric constant κ": {"bar": "missed, with an error in a change of 23%, against a bar of 15% and 40% for predicting no change", "least_change_taken_as_resolved": "27%"}, "mean bond length": {"bar": "missed, with an error in a change of 2.7% among films, against a bar of 2% and 22% for predicting no change", "least_change_taken_as_resolved": "4%"}, "mean coordination number": {"bar": "missed, with an error in a change of 13% (15% among films), against a bar of 10% and 69% for predicting no change", "least_change_taken_as_resolved": "17%"}}, "failed": {"refractive index": "an error in a change of 76%, against a bar of 3.5% and 18% for predicting no change"}}, "atoms_in_the_cell": {"B": 57, "H": 27, "N": 36}, "density_g_per_cm3": 2.021, "youngs_modulus_gpa": 142.943, "mean_coordination": 3.71, "mean_bond_length_angstrom": 1.556, "formation_energy_ev_per_atom": -0.623, "pressure_gpa": 4.653, "static_dielectric_constant": 6.279, "refractive_index": 2.07, "bulk_modulus_gpa": 111.348, "shear_modulus_gpa": 55.575, "electronic_dielectric_constant": 4.067, "hse06_gap_between_levels_at_gamma_ev": 2.66, "failures": [], "structure_from_the_learned_potential": {"cubic_cell_side_angstrom": 9.806, "positions_angstrom": {"B": [[0.496, 9.797, 4.77], [9.672, 4.886, 0.567], [3.197, 9.553, 2.395], [4.495, 0.664, 1.539], [5.731, 3.405, 8.372], [5.27, 9.57, 0.329], [8.098, 1.204, 8.69], [2.11, 2.949, 1.837], [8.731, 6.034, 5.848], [0.061, 1.801, 6.434], [3.762, 2.272, 7.722], [9.321, 1.185, 2.804], [9.158, 3.743, 2.724], [3.89, 8.898, 3.973], [9.519, 8.559, 2.787], [0.85, 2.276, 4.069], [9.521, 7.377, 0.632], [1.478, 6.147, 6.639], [1.451, 2.127, 8.661], [2.044, 0.594, 8.265], [5.986, 8.055, 0.667], [8.247, 4.955, 4.69], [3.169, 7.663, 1.089], [3.532, 9.434, 0.563], [4.822, 0.271, 3.157], [8.096, 2.503, 4.612], [6.016, 9.42, 1.957], [4.019, 3.238, 6.126], [2.576, 1.189, 5.665], [9.182, 9.801, 0.694], [4.52, 7.285, 3.715], [9.495, 6.183, 8.257], [4.404, 8.145, 9.666], [5.167, 4.334, 4.189], [3.137, 4.101, 7.481], [3.591, 4.881, 2.331], [6.806, 7.421, 9.129], [3.011, 7.776, 2.947], [4.021, 0.018, 6.523], [6.069, 8.394, 7.053], [5.744, 7.245, 2.33], [8.27, 1.252, 6.306], [9.315, 6.155, 2.729], [2.189, 8.335, 5.765], [3.539, 3.709, 0.032], [4.812, 6.774, 0.842], [3.971, 6.508, 2.263], [6.539, 3.852, 6.103], [5.988, 1.046, 7.482], [9.778, 7.415, 4.948], [5.623, 8.611, 3.583], [8.422, 8.528, 8.577], [7.284, 5.327, 7.881], [3.114, 3.064, 3.968], [8.989, 2.459, 0.733], [0.644, 4.013, 7.9], [5.504, 5.558, 9.727]], "H": [[1.603, 4.137, 6.092], [1.449, 9.391, 8.053], [2.714, 0.193, 9.566], [6.074, 4.872, 3.66], [7.076, 0.14, 2.035], [4.645, 6.563, 4.655], [2.162, 7.253, 0.611], [8.08, 3.246, 8.833], [1.955, 7.456, 3.345], [6.45, 1.201, 5.103], [1.837, 2.0, 1.229], [0.859, 2.309, 9.662], [0.818, 6.605, 7.623], [2.189, 0.331, 2.595], [3.513, 6.959, 6.658], [5.865, 0.42, 9.354], [5.075, 1.26, 3.771], [6.694, 6.568, 2.557], [3.837, 5.012, 7.836], [7.675, 0.408, 4.346], [5.517, 3.598, 0.641], [0.759, 5.477, 4.762], [5.567, 7.431, 6.552], [6.513, 8.625, 4.376], [8.589, 7.399, 5.567], [4.182, 7.89, 8.524], [4.459, 1.846, 1.383]], "N": [[9.466, 7.348, 3.486], [8.162, 2.423, 9.407], [0.475, 6.102, 5.512], [9.589, 6.117, 1.315], [7.461, 1.2, 4.954], [6.652, 4.066, 7.529], [1.06, 1.33, 5.261], [3.948, 4.111, 3.496], [2.904, 3.038, 8.719], [9.495, 8.598, 1.37], [7.183, 8.22, 7.921], [5.096, 4.054, 9.619], [8.708, 0.014, 9.155], [9.562, 0.002, 3.542], [9.191, 1.223, 1.43], [1.858, 2.865, 3.292], [0.155, 4.89, 8.963], [3.328, 2.384, 5.193], [8.901, 4.937, 3.405], [3.227, 9.405, 5.348], [1.739, 4.637, 6.971], [5.391, 9.684, 6.865], [2.56, 7.125, 6.371], [7.425, 1.198, 7.405], [9.212, 2.476, 3.587], [0.491, 2.647, 7.496], [6.624, 5.98, 8.985], [9.432, 3.68, 1.345], [2.944, 4.004, 1.302], [7.682, 3.714, 5.175], [3.094, 1.004, 7.167], [5.21, 2.14, 7.969], [8.456, 5.821, 7.25], [0.818, 8.589, 5.39], [5.252, 3.822, 5.527], [9.228, 7.403, 9.047]]}}, "structure_relaxed_by_dft": {"cubic_cell_side_angstrom": 9.806, "positions_angstrom": {"B": [[0.558, 0.032, 4.83], [9.606, 4.904, 0.586], [3.246, 9.478, 2.44], [4.495, 0.634, 1.587], [5.677, 3.418, 8.306], [5.305, 9.571, 0.337], [8.025, 1.277, 8.683], [2.165, 2.941, 1.777], [8.689, 6.106, 5.839], [9.692, 1.915, 6.229], [3.718, 2.035, 7.99], [9.324, 1.204, 2.833], [9.224, 3.747, 2.765], [3.983, 8.743, 3.991], [9.539, 8.601, 2.811], [0.954, 2.266, 3.997], [9.439, 7.407, 0.665], [1.416, 6.127, 6.677], [0.975, 1.803, 8.536], [1.894, 0.441, 8.107], [6.03, 8.05, 0.644], [8.279, 4.97, 4.7], [3.217, 7.629, 1.077], [3.537, 9.421, 0.593], [4.872, 0.195, 3.192], [8.472, 2.494, 4.961], [6.04, 9.432, 1.951], [4.058, 3.674, 6.185], [2.455, 1.648, 5.886], [9.12, 0.034, 0.707], [4.657, 7.182, 3.631], [9.416, 6.206, 8.276], [4.414, 8.168, 9.65], [5.227, 4.334, 4.1], [3.116, 4.284, 7.578], [3.62, 4.855, 2.256], [6.961, 7.36, 9.166], [3.09, 7.674, 2.939], [4.004, 9.784, 6.379], [6.02, 8.445, 7.062], [5.793, 7.167, 2.246], [8.259, 1.042, 6.259], [9.346, 6.179, 2.759], [2.24, 8.24, 5.733], [3.578, 3.737, 9.766], [4.859, 6.773, 0.769], [4.017, 6.465, 2.187], [6.606, 3.892, 6.057], [5.975, 1.096, 7.351], [9.799, 7.455, 4.962], [5.717, 8.533, 3.534], [8.369, 8.621, 8.547], [7.288, 5.285, 7.878], [3.104, 3.196, 4.022], [8.873, 2.482, 0.783], [0.556, 3.997, 7.933], [5.557, 5.527, 9.721]], "H": [[1.576, 4.131, 6.171], [1.636, 9.089, 8.05], [2.684, 0.189, 9.675], [6.169, 4.667, 3.465], [7.077, 0.194, 2.025], [4.813, 6.447, 4.559], [2.204, 7.228, 0.584], [7.936, 3.303, 8.94], [2.047, 7.334, 3.38], [6.515, 1.322, 4.96], [1.807, 2.037, 1.131], [0.777, 2.133, 9.65], [0.752, 6.666, 7.675], [2.236, 0.248, 2.679], [3.48, 6.843, 6.694], [5.86, 0.454, 9.363], [5.072, 1.171, 3.86], [6.739, 6.462, 2.44], [3.537, 5.257, 8.187], [7.707, 0.483, 4.225], [5.587, 3.526, 0.565], [0.735, 5.51, 4.788], [5.431, 7.475, 6.664], [6.621, 8.541, 4.317], [8.55, 7.461, 5.575], [4.194, 7.958, 8.496], [4.404, 1.818, 1.454]], "N": [[9.491, 7.387, 3.505], [7.994, 2.455, 9.484], [0.44, 6.135, 5.532], [9.557, 6.145, 1.333], [7.523, 1.188, 4.932], [6.61, 4.069, 7.492], [1.145, 1.403, 5.205], [3.967, 4.155, 3.468], [2.96, 3.048, 8.663], [9.445, 8.637, 1.386], [7.139, 8.238, 7.916], [5.132, 4.036, 9.597], [8.686, 0.087, 9.146], [9.63, 0.04, 3.569], [9.11, 1.245, 1.468], [1.974, 2.82, 3.228], [0.075, 4.904, 8.984], [3.214, 2.742, 5.398], [9.022, 4.948, 3.445], [3.37, 9.113, 5.327], [1.648, 4.651, 7.048], [5.387, 9.747, 6.749], [2.533, 7.024, 6.391], [7.402, 1.228, 7.378], [9.329, 2.493, 3.607], [0.33, 2.601, 7.515], [6.73, 5.91, 9.044], [9.389, 3.69, 1.36], [2.985, 4.001, 1.237], [7.749, 3.754, 5.19], [3.028, 0.958, 7.155], [5.13, 2.138, 7.899], [8.426, 5.831, 7.235], [0.874, 8.595, 5.411], [5.307, 3.962, 5.477], [9.062, 7.425, 9.086]]}}, "run_times": ["melt and quenches on learned NEPs in LAMMPS, and an anneal on PET-MAD-S 1.6, 6 runs (118 to 120 atoms): 6,393 to 8,726 s each on 4 vCPUs (AMD EPYC).", "r²SCAN+rVV10 relaxation in VASP, 6 runs (118 to 120 atoms): 464 to 936 s each on 16 vCPUs (AMD EPYC, Intel Xeon).", "r²SCAN response to a field in VASP, 4 runs (118 to 120 atoms): 754 to 1,521 s each on 16 vCPUs (AMD EPYC, Intel Xeon).", "r²SCAN+rVV10 force constants in VASP, 4 runs (118 to 120 atoms): 390 to 801 s each on 16 vCPUs (AMD EPYC, Intel Xeon).", "r²SCAN+rVV10 elastic constants in VASP, 6 runs (118 to 120 atoms): 579 to 1,251 s each on 16 vCPUs (AMD EPYC, Intel Xeon).", "HSE06 levels in VASP, 4 runs (118 to 120 atoms): 62 to 80 s each on 16 vCPUs (AMD EPYC).", "r²SCAN optical spectrum in VASP, 4 runs (118 to 120 atoms): 195 to 422 s each on 16 vCPUs (AMD EPYC, Intel Xeon).", "r²SCAN response to a field in VASP (again, by damped steps, as the Born charges had missed their sum rule) (120 atoms): 2,111 s on 16 vCPUs (Intel Xeon)."]}